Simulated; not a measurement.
{"formula": "SrIrPdGe2", "space_group": "I-4m2", "property": "Mössbauer parameters", "of": {"nucleus": "193Ir"}, "method": {"name": "r²SCAN", "program": "dft", "known_error": "These runs use's own PAW data, which differ from the ground state's."}, "notes": ["Spin–orbit coupling is left out, which can move the gradients at and beside Ir. In our tests it moved some heavy elements' by next to nothing, and Bi's in Bi₂Se₃ by over half."], "structure": {"cell": {"a": 4.268, "c": 10.691}, "sites": [["Sr", "2a", 0, 0, 0], ["Ir", "2c", 0, 0.5, 0.25], ["Pd", "2d", 0, 0.5, 0.75], ["Ge", "4e", 0, 0, 0.3699]], "relaxed_in": "r²SCAN", "starting_structure": "a calculated one from the Open Quantum Materials Database"}, "values": {"sites": {"Ir": {"isomer_shift_mm_per_s": -0.31, "quadrupole_splitting_mm_per_s": -1.63, "Vzz_1e21_V_per_m2": -10.5, "asymmetry": 0, "Vzz_axis": "along c"}}}, "ground_state": {"method": "r²SCAN", "program": "dft", "energy_above_hull_meV_per_atom": 46, "magnetic_order": "none"}, "notes_on_the_results": {"notes": ["The parameters are for atoms at rest. Velocities are for the γ ray of 73 keV. The splitting has the sign of eQVzz, for the ground level's tabulated quadrupole moment Q of +751 mb (Stone, IAEA, INDC(NDS)-0833, 2021).", "By Löwdin's projections in the DFT code, Ir's d orbitals hold 8.10 electrons, and dxy + dx²−y² − (dxz + dyz)/2 − dz² is −0.18, with z along the axis of Vzz. These counts move charge from anions to cations, so they compare only between sites with like neighbours, and to about 0.03 electron. A positive imbalance makes Vzz more positive, but uneven p orbitals, which aren't counted, often outweigh it.", "The isomer shift is against Ir metal, from the density at the nucleus by a straight line that is fitted to the measured shifts of 7 sites. So few sites make the known error itself unsure, and five of them are complex ions, which we calculated in salts of our own choice."]}, "run_times": {"this_property": ["r²SCAN single point with electric field gradients (5 atoms, 4,000 k-points): 58 s on 4 vCPUs (Intel Xeon).", "r²SCAN single point with electric field gradients on a coarser k-mesh as a check (5 atoms, 1,944 k-points): 18 s on 4 vCPUs (Intel Xeon).", "r²SCAN single point (5 atoms, 864 k-points): 20 s on 4 vCPUs (Intel Xeon).", "Together these used 6.4 vCPU-minutes."]}}